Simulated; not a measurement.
{"formula": "ZnAs2O4", "space_group": "P2_1/c", "property": "point defect", "of": {"defect": "As on Zn's site"}, "method": {"name": "r²SCAN+rVV10 supercell at one k-point, searched from several starting structures in PBEsol, corrected for its size, and set against HSE06's band edges", "program": "VASP 6.6.1, with our DFT code for the band edges and the permittivity, and pydefect 0.10.1 for the correction", "known_error": "This sort of defect wasn't checked systematically, but donors' levels deeper than 0.1 eV were 0.4 eV from measured ones on average, and anion vacancies' 0.6 eV; formation energies were 0.5 eV off for Schottky and Frenkel pairs, nearly all in halides, and a like calculation of neutral oxygen vacancies was 0.8 eV off."}, "notes": ["Charges from +3 to −1 were calculated, in a supercell of 112 atoms whose images lie 10.0 Å apart. There, at one mean-value k-point, away from Γ, VASP relaxed 16 defect structures with PBEsol, and then, with r²SCAN+rVV10, the best at each charge that the defect held. A relaxation stops, often at its first step in the second functional, once it is predicted to gain under 4 meV more in the first or 8 meV in the second, and that gain is counted. One that runs out of steps may have up to 50 meV left. The size correction (after Kumagai and Oba) uses a static permittivity of 6.7 to 9.8 by axis.", "The remaining notes are on the crystal's structure and ground state.", "The gap in r²SCAN+rVV10 is typically 20 to 30% too narrow, by our tests."], "caution": "Some of these results are doubtful; see the notes after them.", "structure": {"cell": {"a": 4.531, "b": 4.989, "c": 17.469, "beta": 91.07}, "sites": [["Zn", "4e", 0.2452, 0.0122, 0.2487], ["As", "4e", 0.0094, 0.7267, 0.0906], ["As", "4e", 0.4926, 0.7175, 0.9068], ["O", "4e", 0.0093, 0.2346, 0.8091], ["O", "4e", 0.1097, 0.6204, 0.9117], ["O", "4e", 0.3915, 0.6295, 0.0836], ["O", "4e", 0.496, 0.2372, 0.6936]], "relaxed_in": "r²SCAN+rVV10", "starting_structure": "a measured one from the Crystallography Open Database"}, "values": {"host_band_gap_eV": 4.84, "stable_charges": [1, 0, -1], "further_charges_may_be_stable": true, "transition_levels": [{"charges": "+1/0", "above_valence_band_eV": 3.01, "below_conduction_band_eV": 1.83}, {"charges": "0/-1", "above_valence_band_eV": 3.33, "below_conduction_band_eV": 1.52}], "formation_energy_with_fermi_level_at_valence_band_top_eV": {"+1": -0.63, "0": 2.38, "-1": 5.71}, "formation_energy_with_fermi_level_in_mid_gap_eV": 1.79, "growth_for_these_energies": {"favours_the_defect": "most", "chemical_potentials_from_elements_at_0_K_eV": {"As": 0.0, "Zn": -1.4}, "in_equilibrium_with": ["elemental As", "solid As₂O₃ from the Materials Project"]}, "opposite_growth": {"chemical_potentials_from_elements_at_0_K_eV": {"As": -0.63, "Zn": -1.6}, "in_equilibrium_with": ["solid Zn₇O₂(AsO₆)(AsO₄) (structure by analogy)"], "adds_to_formation_energy_eV": 0.43}, "unpaired_electrons": {"+1": 0, "0": 1, "-1": 0}, "capture_of_a_carrier": {"charge_before": 0, "captures": "hole", "zero_phonon_line_eV": 3.01, "relaxation_energy_eV": 1.63, "mean_phonon_energy_meV": 39, "huang_rhys_factor": 42.2, "classical_barrier_to_nonradiative_capture_eV": 0.29, "emission_peak_if_radiative_eV": 1.38, "emission_width_at_300_K_eV": 0.74}}, "ground_state": {"method": "r²SCAN+rVV10", "program": "our DFT code", "energy_above_hull_meV_per_atom": 0, "magnetic_order": "none"}, "notes_on_the_results": {"notes": ["Aligned by the mean electrostatic potential, HSE06's valence-band top lies 0.53 eV below r²SCAN+rVV10's, and its conduction-band bottom 0.38 eV above r²SCAN+rVV10's, whose gap is 3.93 eV with the supercell's settings. Unless it is said below, a deep level stays put while those edges move, so its depth changes by that edge's shift.", "At a charge of +3, it has 4 O at 1.70 to 1.74 Å, where Zn had 4 O at 1.96 Å. At a charge of +1, it has 3 O at 1.87 Å, where Zn had 4 O at 1.96 Å (of which 1 O is now 2.57 Å away), and one O atom has moved 0.8 Å away from the defect's site. At a charge of 0, with one unpaired electron and 63% of the atoms' spin on one As, it has 3 O at 1.89 to 2.23 Å, where Zn had 4 O at 1.96 Å (of which 1 O is now 2.78 Å away), and lies 0.4 Å off the site. At a charge of −1, it has 3 O at 1.96 to 2.19 Å, where Zn had 4 O at 1.96 Å (of which 1 O is now 3.05 Å away), and lies 0.6 Å off the site, and one O atom has moved 0.9 Å away from the defect's site.", "At a charge of 0 the defect can capture a hole from the valence-band top, which frees 3.01 eV. The atoms then move, by 7.2 amu^½ Å in mass-weighted distance, and give 1.63 eV to phonons, so the emission peaks at 1.38 eV. Of that relaxation, 0.18 eV is the correction for the cell's size, mostly for the ions' polarisation beyond it. The motion and its forces are only those within the cell. By the forces that set off that motion, the phonons' mean energy is 39 meV, and so the Huang–Rhys factor is 42. That makes the band 0.59 eV wide at half its height in the cold, and 0.74 eV at 300 K. The two states' parabolas cross 0.29 eV up, which is the classical barrier to capture without light. Any error in HSE06's gap passes into these energies. Stiff modes rule the phonons' mean energy, so the Huang–Rhys factor is a lower bound. The hole is taken from its band's edge, though by this method it first traps itself in this crystal, by 0.39 eV, which would lower the zero-phonon line by as much. In our tests in GaN, this method's emission peaks were 0.15 to 0.9 eV too low.", "At a charge of +3, but for the move of the valence-band top to HSE06's, holes are bound hardly more deeply than in the perfect crystal, if at all, and may lie on the host. So that charge isn't counted. Whether a charge more positive than +1 is stable isn't known, since that turns on an energy that this method can't give.", "These numbers aren't settled, and are only for information. With the Fermi level at the valence-band top, the formation energy came out at −2.41 eV at a charge of +3 and −1.00 eV at +2. Counted from the valence-band top, the runs put the level (+3/+1) at 0.89 eV.", "O₂ is taken as no richer than at 1000 K and 1 bar, and all else is at 0 K. With the Fermi level less than 0.63 eV above the valence-band top its energy is below zero, so it would form until it had pushed the Fermi level back.", "Only the nearest neighbours are listed, so longer bonds may be left out. HSE06 often makes so wide a gap too narrow, by a few tenths of an eV or, in the widest, by over 2 eV, so levels may lie further from one edge or both than is given, and one just inside the true gap may be missed. The edges' error also passes into the formation energies of charged states, and of those with a shallow or localised carrier.", "The remaining notes are on the crystal's structure and ground state.", "An estimate puts this formula's other structure higher. It rests on a stored DFT result in our DFT code's r²SCAN+D4, shifted by a fit to the scale of our DFT code's r²SCAN+rVV10. Only the shift depends on a structure that a learned potential relaxed."]}, "run_times": {"this_property": ["Our DFT code, r²SCAN single point, 2 runs (28 atoms): 12 s (24 k-points) and 58 s (96 k-points) on 4 vCPUs (Intel Xeon).", "Our DFT code, r²SCAN single point with band energies, 4 runs (28 atoms): from 17 s (50 k-points, bands at 4 k-points) to 98 s (24 k-points, bands at 32 k-points) on 4 vCPUs, summing to 4.3 min.", "Our DFT code, HSE06 single point with band energies (28 atoms, 18 k-points, bands at 2 k-points): 3.2 min on 16 vCPUs (Intel Xeon Platinum 8124M).", "Our DFT code, r²SCAN DFPT Γ-point phonons, permittivity and Born charges with their ground state (28 atoms, 24 k-points, further k-points of its own for the field's response): 3.6 min on 4 vCPUs (AMD EPYC).", "pydefect, finite-size charge corrections, 19 runs: 2 to 4 s each on 4 vCPUs (AMD EPYC), summing to 61 s.", "Its runs, timed or not, include those on the perfect crystal, and any on an element, but not those behind its hull of competing phases."]}}